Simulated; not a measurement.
{"formula": "NaBiCuBr5", "space_group": "C2/c", "property": "Bader charges", "method": {"name": "r²SCAN+rVV10, with Bader's analysis of the density", "program": "our DFT code", "known_error": "In our tests on over 100 crystals, our DFT code's and VASP's mean charges of an element differed by 0.01 e in the median, and by about 0.3 e at most, in perchlorates, where our DFT code's match a calculation with all the electrons."}, "notes": ["Sites are numbered by element in the order of the structure's list, and are given only where an element's atoms differ by 0.05 e or more.", "A Bader charge is not an oxidation state: in a salt it's usually smaller, and in an alloy it also counts how the atoms share the space.", "Our own script averages the atoms' charges, and gives any maximum of the density on a bond between two like atoms of a non-metal or metalloid to those atoms.", "The values leave out spin–orbit coupling.", "The remaining notes are on the crystal's structure and ground state.", "r²SCAN binds monovalent Cu in halides too weakly against divalent Cu and the metal, by 0.3 to 0.5 eV for each Cu atom in our tests against measurement. So it makes the real CuCl, CuBr and CuI unstable, and halides with less Cu too stable.", "r²SCAN+rVV10 puts Cu's and Ag's filled d levels too high, so such a compound's gap is typically 1 to 2 eV too narrow, and can close.", "With spin–orbit coupling a gap in r²SCAN+rVV10 is usually too narrow, so it needn't be nearer the real one than the gap without."], "structure": {"cell": {"a": 8.591, "b": 12.22, "c": 10.082, "beta": 111.68}, "sites": [["Na", "4e", 0, 0.3933, 0.25], ["Bi", "4a", 0, 0, 0], ["Cu", "4e", 0, 0.6952, 0.25], ["Br", "4e", 0, 0.1111, 0.25], ["Br", "8f", 0.1588, 0.1936, 0.6474], ["Br", "8f", 0.1648, 0.4224, 0.9478]], "relaxed_in": "r²SCAN+rVV10", "starting_structure": "a calculated one from the Alexandria database"}, "values": {"mean_charges_e": {"Na": 0.89, "Bi": 1.49, "Cu": 0.57, "Br": -0.59}, "charges_of_unlike_sites_e": {"Br1": -0.55, "Br2": -0.6, "Br3": -0.61}, "mean_basin_volumes_Å3": {"Na": 11.3, "Bi": 22.4, "Cu": 15.6, "Br": 39.1}}, "ground_state": {"method": "r²SCAN+rVV10", "program": "our DFT code", "energy_above_hull_meV_per_atom": 53, "magnetic_order": "none"}, "run_times": {"this_property": ["Our DFT code, r²SCAN+rVV10 single point with Bader charges (16 atoms, 96 k-points): 31 s on 16 vCPUs (Intel Xeon)."]}}